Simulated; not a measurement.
{"formula": "BaCu2Si", "space_group": "P6_3/mmc", "property": "relaxed structure and formation energy", "method": {"name": "r²SCAN", "program": "dft", "known_error": "On alloys and other crystals with few anions or none in our tests, it missed measured formation enthalpies by 0.05 eV per atom and volumes by 1.5% on average. Its competing phases and elements may have used any of our builds. Put on one zero, their energies agreed within 0.13 meV per atom in nine of ten, but about one magnetic run in fifty ended in another state."}, "notes": ["A learned potential took the relaxation's first steps, and DFT finished it. No distortion of lower symmetry was looked for, except any that an order of spins or orbitals brings, so the crystal may be unstable against one.", "The hull is built from a list of measured and predicted phases of these elements, in the same method. Most of those were relaxed by a learned potential and then loosely by DFT, which in a few left the potential's cell as it was.", "In our tests the cohesive energies of 22 transition metals missed by 0.4 eV per atom on average, and a compound carries its elements' errors in proportion.", "The states at the Fermi level are averaged over about 0.1 eV.", "The formation energy is relative to bcc Ba, fcc Cu and diamond Si.", "Our list of phases has no other structure of this formula, so none was compared."], "structure": {"cell": {"a": 4.166, "c": 11.297}, "sites": [["Ba", "2c", "1/3", "2/3", 0.25], ["Cu", "4f", "1/3", "2/3", 0.5277], ["Si", "2a", 0, 0, 0]], "relaxed_in": "r²SCAN", "before_relaxation": {"source": "a calculated one from the Alexandria database", "space_group": "P6_3/mmc", "cell": {"a": 4.208, "c": 11.346}, "sites": [["Ba", "2c", "1/3", "2/3", 0.25], ["Cu", "4f", "1/3", "2/3", 0.5296], ["Si", "2a", 0, 0, 0]]}}, "values": {"formation_energy_eV_per_atom": -0.295, "energy_above_hull_meV_per_atom": 0, "cohesive_energy_eV_per_atom": 3.92, "band_gap_eV": 0.0, "states_at_fermi_level_per_eV_per_atom": 0.38, "unenhanced_sommerfeld_coefficient_mJ_per_K2_per_mol_of_atoms": 0.9, "density_g_per_cm3": 5.72, "volume_Å3_per_atom": 21.23, "magnetic_order": "none", "dimensions_of_bonding": 3, "is_polar": false, "nearest_neighbours_Å": {"Cu–Si": 2.43, "Ba–Cu": 3.14}, "neighbours": {"Ba": "8 Cu (2 at 3.14 and 6 at 3.48 Å) and 6 Si at 3.71 Å", "Cu": "3 Si at 2.43 Å, 3 Cu at 2.49 Å and 4 Ba (1 at 3.14 and 3 at 3.48 Å)", "Si": "6 Cu at 2.43 Å and 6 Ba at 3.71 Å"}, "lowest_mixture_of_other_formulas": [{"formula": "Cu", "share_of_atoms": 0.438}, {"formula": "Ba2CuSi3", "space_group": "Fddd", "share_of_atoms": 0.375, "formation_energy_eV_per_atom": -0.499, "structure_is_by_analogy": true}, {"formula": "Ba2Si", "space_group": "Pnma", "share_of_atoms": 0.188, "formation_energy_eV_per_atom": -0.448, "structure_is_from": "the Materials Project"}], "energy_above_that_mixture_meV_per_atom": -23}, "notes_on_the_results": {"notes": ["The relaxed crystal is itself among the listed phases, one from Alexandria.", "No lower state came from starting with parallel or opposed spins."]}, "run_times": {"relaxation_and_ground_state": ["The learned potential PET-MAD, first guess at the structure, which DFT may not use (8 atoms): 12 s on 4 vCPUs (AMD EPYC).", "r²SCAN single point, 8 runs (8 atoms): from 8 s (324 k-points, light settings) to 31 s (324 k-points, spin-polarised, light settings) on 4 vCPUs (AMD EPYC), summing to 1.9 min.", "r²SCAN single point, 3 runs (16 atoms, spin-polarised, light settings): from 8 s (162 k-points) to 22 s (200 k-points) on 16 vCPUs (AMD EPYC), summing to 48 s.", "r²SCAN relaxation (8 atoms, 324 k-points, 4 steps): 23 s on 4 vCPUs (AMD EPYC).", "r²SCAN single point with band energies (8 atoms, 400 k-points, bands at 128 k-points): 32 s on 4 vCPUs (AMD EPYC).", "Together these used 25 vCPU-minutes."]}}